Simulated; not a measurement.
{"formula": "ReMnIr6", "space_group": "P4/mmm", "property": "Bader charges", "method": {"name": "r²SCAN, with Bader's analysis of the density", "program": "our DFT code", "known_error": "In our tests on over 100 crystals, our DFT code's and VASP's mean charges of an element differed by 0.01 e in the median, and by about 0.3 e at most, in perchlorates, where our DFT code's match a calculation with all the electrons."}, "notes": ["Sites are numbered by element in the order of the structure's list, and are given only where an element's atoms differ by 0.05 e or more.", "A Bader charge is not an oxidation state: in a salt it's usually smaller, and in an alloy it also counts how the atoms share the space.", "Our own script averages the atoms' charges, and gives any maximum of the density on a bond between two like atoms of a non-metal or metalloid to those atoms.", "Electrons between the atoms, as in an electride, count as an atom's unless the density has a maximum there.", "The values leave out spin–orbit coupling.", "The remaining notes are on the crystal's structure and ground state.", "r²SCAN can give a metal moments that are too large, or that the real one lacks, and can choose the wrong order."], "values": {"mean_charges_e": {"Re": 0.86, "Mn": 1.02, "Ir": -0.31}, "charges_of_unlike_sites_e": {"Ir1": -0.23, "Ir2": -0.4, "Ir3": -0.31}, "mean_basin_volumes_Å3": {"Re": 12.5, "Mn": 9.3, "Ir": 15.2}}, "structure": {"cell": {"a": 3.836, "c": 7.696}, "sites": [["Re", "1a", 0, 0, 0], ["Mn", "1b", 0, 0, 0.5], ["Ir", "1c", 0.5, 0.5, 0], ["Ir", "1d", 0.5, 0.5, 0.5], ["Ir", "4i", 0, 0.5, 0.2452]], "relaxed_in": "r²SCAN", "starting_structure": "a calculated one from the Alexandria database"}, "ground_state": {"method": "r²SCAN", "program": "our DFT code", "energy_above_hull_meV_per_atom": 0, "magnetic_order": "antiferromagnetic"}, "run_times": {"this_property": ["Our DFT code, r²SCAN single point with Bader charges (16 atoms, 392 k-points, spin-polarised): 43 s on 16 vCPUs (Intel Xeon)."]}}